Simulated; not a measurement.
{"material": "amorphous SiO₂/largely crystalline HfO₂ with an oxide layer of 75% Zr and 25% La", "family": "dipole layers between amorphous silica and largely crystalline hafnia", "design": {"dopant": "La", "codopant": "Zr", "share": 75}, "added_cations_1e14_per_cm2": {"La": 1.81, "Zr": 5.44}, "method": "Learned potentials made this structure. NEP89 quenched the two films, and PET-MAD relaxed them, and then, with every mass set to 25 u, melted the middle of the stack at 5000 K, held it at 3200 K for 4.5 ps, cooled it to 1400 K in 9 ps and then to 100 K, and relaxed it. r²SCAN at 500 eV (PAW, Γ point, dipole correction) then relaxed it for up to 12 steps, towards 0.12 eV/Å. Atoms tagged 0 stayed where the potentials put them, and those tagged 2 moved as one body. The undoped stacks' and crystalline oxides' values were calculated beforehand in the DFT code, with the same PAW files. A threshold shift is the vacuum step of a blank, which is the same stack with a layer of HfO₂, less this stack's.", "check_against_measurements": "This method missed its check: for six elements, differences between mean shifts were 0.32 V off, where 0.25 was allowed and predicting no change gives 0.44. That supports a large change's direction, and not its size. The other quantities are unchecked. No measured shift was compared for Zr.", "limits": "There is no silicon channel, gate metal or fixed charge, and the layer was put at the interface by hand. The potentials have no explicit long-range electrostatics. PET-MAD's energies favour large dipoles more than r²SCAN's do, so it probably exaggerates differences between layers. The slab's free faces can set its gap. The melt's height is fixed by an assumed volume for each oxide, which the added thickness mostly repeats.", "note": "This is one small glass. Its step scatters from glass to glass by 0.6 to 1.2 V, depending on the layer, so only the mean of many is a prediction. A state's shares are as the DFT code divides it among the atoms, and another division would give other shares.", "zero_of_the_shifts": "The blank only adds HfO₂ to HfO₂, which should shift nothing, yet its vacuum step lies 0.26 ± 0.05 V from that of the stack with no layer, for an unknown cause. So the zero of these shifts is unsure by about that much, and those from the blank were mostly more negative than the measured ones. This layer's mean shift is negative from the blank and positive from the stack with no layer, so the calculation doesn't show which way it moves a threshold.", "threshold_shift_of_all_cells_V": {"mean": -0.254, "standard_error": 0.067, "cells": 128, "mean_from_the_stack_with_no_layer": 0.01}, "r2SCAN": {"vacuum_step_hafnia_less_silica_eV": -1.401, "slab_gap_eV": 3.878, "highest_filled_state_shares": {"O": 0.96, "Si": 0.0, "Hf": 0.02, "Zr": 0.02, "La": 0.01}, "lowest_empty_state_shares": {"O": 0.39, "Si": 0.0, "Hf": 0.6, "Zr": 0.01, "La": 0.0}, "threshold_shift_V": -0.143, "largest_force_left_eV_per_angstrom": 0.114, "dopants": {"La": {"effective_coordination_number": 6.47, "oxygen_bond_angstrom": 2.492, "share_of_its_oxygens_on_Si": 0.31, "share_of_its_oxygens_on_Hf": 0.46}, "Zr": {"effective_coordination_number": 4.86, "oxygen_bond_angstrom": 2.06, "share_of_its_oxygens_on_Si": 0.31, "share_of_its_oxygens_on_Hf": 0.66}}, "Si_O_Si_bridges": 43, "oxygens_on_one_Si": 10, "O_O_bonds": 0}, "structure_from_the_learned_potentials": {"cell_angstrom": [10.5, 10.5, 29.0], "elements": "O Si Si Si O O O Si O O O O O O O Si O O Si Si O O Si O O Si O O Si O Si O Si O Si O O O Si O O O O O Si Si O O O Si O O O O Si O O Si O O O O O Si O Si O Si Si Si O O O O O Hf O Hf O O Hf Hf Hf Hf Hf O O O Hf O O O O Hf O Hf O O O O O O O O O O O O O Hf O Hf Hf O Hf Hf O O O O Hf Hf O O O Hf O O Hf O Hf Hf Hf O O O Hf O O O O Hf O O O O O Zr O Zr O Zr O O Zr O O La O O O O O La Zr O Zr", "tags": "11101010011010101100010010001110100001111110111101101010100001010011101011112111111121212122222122121222122212212221111121112221112222112212212111111111111111111111111", "positions_angstrom": [[6.938, 10.472, 18.512], [5.783, 9.65, 9.994], [2.76, 8.836, 10.877], [6.634, 8.382, 7.359], [5.032, 0.049, 12.603], [3.826, 2.789, 8.674], [5.763, 0.756, 10.205], [9.465, 2.589, 8.127], [0.504, 2.255, 7.663], [2.499, 5.185, 12.198], [1.534, 8.392, 9.844], [0.215, 10.23, 7.62], [3.219, 7.572, 11.757], [9.564, 5.928, 5.939], [4.197, 9.195, 10.064], [0.152, 10.073, 5.985], [0.19, 3.748, 11.758], [3.642, 2.009, 11.181], [8.408, 1.641, 5.69], [4.251, 2.934, 7.134], [5.741, 6.997, 7.361], [6.823, 9.108, 11.187], [5.97, 5.375, 7.282], [7.142, 5.053, 6.218], [7.21, 6.745, 10.256], [5.689, 0.572, 5.952], [8.088, 7.968, 6.816], [10.138, 7.206, 8.25], [9.798, 2.421, 11.386], [10.371, 7.771, 18.247], [6.311, 5.394, 10.246], [8.391, 1.663, 7.325], [2.819, 2.482, 9.888], [6.766, 9.087, 8.801], [2.854, 0.858, 5.998], [1.548, 0.157, 5.326], [4.211, 0.313, 5.282], [1.685, 1.289, 9.724], [0.184, 7.446, 9.775], [8.432, 2.611, 12.213], [4.756, 5.684, 10.664], [7.83, 7.702, 12.83], [2.057, 3.893, 10.014], [4.683, 4.481, 6.835], [7.926, 7.821, 11.22], [3.874, 6.114, 11.981], [6.995, 4.546, 11.417], [9.434, 2.376, 9.761], [3.076, 2.492, 6.073], [5.034, 1.303, 11.592], [0.585, 6.036, 10.484], [6.43, 4.784, 8.718], [9.422, 8.081, 10.635], [9.149, 4.119, 7.73], [7.089, 3.417, 12.575], [2.651, 0.53, 7.608], [4.696, 6.086, 13.353], [9.586, 7.378, 6.716], [9.504, 0.503, 5.291], [8.792, 3.213, 5.291], [6.974, 1.133, 5.101], [1.985, 1.472, 13.595], [6.045, 9.573, 6.446], [1.124, 0.318, 12.869], [5.433, 1.809, 6.989], [8.686, 4.574, 6.236], [10.488, 1.05, 11.911], [8.738, 1.229, 15.15], [1.303, 4.743, 11.15], [1.196, 0.878, 8.242], [5.853, 2.432, 12.359], [10.424, 8.464, 5.819], [8.465, 2.551, 20.177], [8.496, 8.209, 20.2], [1.467, 5.027, 20.09], [10.152, 3.896, 19.708], [10.213, 1.182, 22.084], [3.192, 3.786, 19.698], [1.655, 7.71, 15.815], [10.495, 5.184, 17.983], [5.031, 1.179, 18.61], [8.332, 1.35, 18.054], [10.391, 9.086, 19.802], [6.62, 8.856, 19.722], [6.713, 4.961, 23.472], [1.223, 2.536, 20.107], [4.964, 8.913, 23.837], [4.998, 2.545, 20.27], [4.964, 7.545, 22.366], [8.518, 5.055, 16.321], [3.209, 3.711, 21.886], [6.713, 6.429, 22.078], [10.216, 3.71, 21.889], [10.212, 4.96, 23.475], [3.211, 1.182, 22.081], [8.747, 6.497, 17.693], [4.96, 3.664, 23.837], [1.466, 8.91, 23.838], [1.582, 2.336, 16.505], [10.212, 6.43, 22.082], [4.984, 7.675, 20.135], [1.465, 3.663, 23.849], [1.462, 0.853, 23.899], [8.463, 0.856, 23.898], [6.945, 3.985, 14.09], [8.459, 6.108, 23.896], [6.72, 3.709, 21.889], [4.964, 0.854, 23.891], [9.77, 2.391, 14.769], [4.964, 2.295, 22.365], [6.72, 8.958, 21.883], [3.03, 1.724, 15.26], [1.462, 7.545, 22.363], [1.462, 6.106, 23.896], [8.464, 7.547, 22.364], [3.348, 9.149, 19.784], [9.804, 0.275, 18.966], [3.039, 5.109, 18.005], [10.016, 2.654, 18.009], [1.496, 7.766, 20.28], [10.213, 10.207, 23.469], [1.218, 1.25, 18.272], [1.362, 10.055, 17.019], [4.838, 1.692, 16.589], [3.215, 6.43, 22.082], [6.715, 10.21, 23.468], [10.215, 8.959, 21.882], [9.279, 0.238, 16.355], [6.755, 3.896, 19.827], [1.672, 10.272, 19.727], [1.462, 2.298, 22.373], [8.465, 2.299, 22.37], [3.212, 10.206, 23.468], [8.468, 3.664, 23.847], [7.658, 2.008, 16.13], [3.151, 7.671, 18.343], [3.212, 4.959, 23.473], [6.717, 1.181, 22.078], [5.026, 10.263, 20.181], [4.965, 6.107, 23.899], [8.466, 8.913, 23.839], [4.87, 6.412, 18.089], [3.212, 8.958, 21.881], [5.662, 5.016, 16.722], [2.108, 9.927, 11.87], [8.939, 7.708, 16.045], [3.516, 10.306, 15.122], [10.26, 3.835, 16.092], [6.623, 2.663, 18.245], [1.518, 6.417, 18.651], [8.334, 5.107, 19.421], [6.682, 9.621, 13.337], [3.151, 2.081, 18.627], [7.986, 0.445, 13.976], [0.051, 8.984, 15.799], [6.159, 8.638, 14.818], [3.97, 10.016, 17.982], [6.837, 6.515, 14.826], [4.423, 7.194, 16.215], [0.956, 4.897, 15.129], [6.787, 7.305, 18.185], [0.391, 9.845, 13.992], [5.044, 4.962, 19.573], [3.071, 5.52, 15.09], [5.935, 3.234, 15.908], [4.131, 3.385, 14.854], [3.236, 8.915, 16.396]]}, "structure_after_r2SCAN": {"cell_angstrom": [10.5, 10.5, 29.0], "elements": "O Si Si Si O O O Si O O O O O O O Si O O Si Si O O Si O O Si O O Si O Si O Si O Si O O O Si O O O O O Si Si O O O Si O O O O Si O O Si O O O O O Si O Si O Si Si Si O O O O O Hf O Hf O O Hf Hf Hf Hf Hf O O O Hf O O O O Hf O Hf O O O O O O O O O O O O O Hf O Hf Hf O Hf Hf O O O O Hf Hf O O O Hf O O Hf O Hf Hf Hf O O O Hf O O O O Hf O O O O O Zr O Zr O Zr O O Zr O O La O O O O O La Zr O Zr", "tags": "11101010011010101100010010001110100001111110111101101010100001010011101011112111111121212122222122121222122212212221111121112221112222112212212111111111111111111111111", "positions_angstrom": [[7.221, 9.911, 18.152], [5.736, 9.624, 9.948], [2.78, 8.682, 10.763], [6.634, 8.382, 7.359], [5.097, 0.33, 12.675], [3.826, 2.789, 8.674], [5.63, 0.721, 10.119], [9.465, 2.589, 8.127], [0.504, 2.255, 7.663], [2.481, 5.078, 12.115], [1.509, 8.238, 9.809], [0.215, 10.23, 7.62], [3.303, 7.44, 11.638], [9.564, 5.928, 5.939], [4.188, 9.082, 9.948], [0.152, 10.073, 5.985], [0.207, 3.599, 11.738], [3.566, 2.054, 11.165], [8.408, 1.641, 5.69], [4.251, 2.934, 7.134], [5.741, 6.997, 7.361], [6.722, 9.138, 11.206], [5.97, 5.375, 7.282], [7.142, 5.053, 6.218], [7.065, 6.828, 10.212], [5.689, 0.572, 5.952], [8.088, 7.968, 6.816], [10.138, 7.206, 8.25], [9.834, 2.267, 11.336], [10.707, 7.28, 17.821], [6.367, 5.371, 10.237], [8.391, 1.663, 7.325], [2.776, 2.502, 9.851], [6.766, 9.087, 8.801], [2.854, 0.858, 5.998], [1.548, 0.157, 5.326], [4.211, 0.313, 5.282], [1.671, 1.284, 9.716], [0.11, 7.379, 9.797], [8.432, 2.415, 12.116], [4.788, 5.464, 10.62], [7.649, 7.638, 12.816], [1.972, 3.899, 9.899], [4.683, 4.481, 6.835], [7.824, 7.835, 11.218], [3.886, 5.96, 11.884], [7.287, 4.66, 11.363], [9.439, 2.308, 9.73], [3.076, 2.492, 6.073], [5.008, 1.412, 11.478], [0.45, 5.962, 10.529], [6.43, 4.784, 8.718], [9.344, 8.035, 10.654], [9.149, 4.119, 7.73], [7.19, 3.389, 12.379], [2.651, 0.53, 7.608], [4.726, 5.873, 13.232], [9.586, 7.378, 6.716], [9.504, 0.503, 5.291], [8.792, 3.213, 5.291], [6.974, 1.133, 5.101], [2.093, 1.284, 13.394], [6.045, 9.573, 6.446], [1.181, 0.15, 12.714], [5.433, 1.809, 6.989], [8.686, 4.574, 6.236], [10.521, 0.872, 11.776], [9.002, 0.756, 14.861], [1.236, 4.666, 11.103], [1.196, 0.878, 8.242], [5.85, 2.691, 11.883], [10.424, 8.464, 5.819], [8.69, 1.961, 19.777], [8.762, 7.596, 19.731], [1.7, 4.446, 19.736], [10.378, 3.359, 19.348], [10.46, 0.566, 21.677], [3.417, 3.16, 19.326], [1.993, 7.266, 15.333], [10.675, 4.682, 17.679], [5.303, 0.573, 18.204], [8.597, 0.83, 17.762], [10.673, 8.545, 19.408], [6.869, 8.288, 19.309], [6.96, 4.345, 23.066], [1.502, 1.965, 19.721], [5.211, 8.297, 23.43], [5.24, 1.935, 19.877], [5.211, 6.929, 21.96], [8.68, 4.642, 16.052], [3.455, 3.095, 21.48], [6.959, 5.813, 21.671], [10.463, 3.094, 21.483], [10.459, 4.344, 23.068], [3.458, 0.566, 21.674], [8.995, 6.061, 17.403], [5.207, 3.048, 23.43], [1.712, 8.294, 23.432], [1.853, 1.839, 16.189], [10.459, 5.814, 21.675], [5.22, 7.088, 19.731], [1.712, 3.047, 23.442], [1.709, 0.236, 23.492], [8.709, 0.24, 23.491], [7.045, 3.789, 13.936], [8.706, 5.492, 23.489], [6.967, 3.092, 21.482], [5.211, 0.238, 23.484], [10.051, 1.865, 14.393], [5.21, 1.679, 21.959], [6.967, 8.342, 21.476], [3.295, 1.242, 14.948], [1.709, 6.928, 21.957], [1.708, 5.49, 23.489], [8.71, 6.931, 21.958], [3.587, 8.571, 19.362], [10.072, -0.254, 18.638], [3.277, 4.516, 17.676], [10.271, 2.145, 17.661], [1.747, 7.182, 19.894], [10.46, 9.591, 23.063], [1.462, 0.717, 17.88], [1.636, 9.539, 16.693], [5.202, 1.053, 16.155], [3.461, 5.814, 21.675], [6.962, 9.594, 23.062], [10.462, 8.343, 21.476], [9.505, -0.245, 16.063], [6.96, 3.344, 19.439], [1.942, 9.703, 19.352], [1.709, 1.681, 21.966], [8.712, 1.683, 21.964], [3.459, 9.59, 23.061], [8.715, 3.048, 23.441], [8.068, 1.7, 15.863], [3.357, 7.105, 17.918], [3.458, 4.343, 23.066], [6.963, 0.565, 21.672], [5.264, 9.669, 19.787], [5.211, 5.491, 23.492], [8.713, 8.297, 23.433], [5.069, 5.821, 17.858], [3.459, 8.342, 21.475], [6.003, 4.408, 16.688], [2.194, 9.814, 11.716], [9.14, 7.292, 15.779], [3.528, 9.802, 14.662], [10.295, 3.347, 15.774], [6.836, 2.073, 17.894], [1.759, 5.837, 18.298], [8.558, 4.542, 19.123], [6.442, 9.474, 13.384], [3.431, 1.463, 18.221], [8.002, 0.051, 13.82], [0.357, 8.506, 15.503], [5.842, 8.424, 14.85], [4.31, 9.375, 17.553], [6.861, 6.241, 14.756], [4.701, 6.448, 15.919], [0.967, 4.491, 14.895], [6.991, 6.79, 17.781], [0.483, 9.589, 13.766], [5.228, 4.394, 19.352], [3.136, 4.939, 14.821], [6.22, 2.764, 15.678], [4.394, 2.946, 14.664], [3.69, 8.346, 15.892]]}, "run_times": ["melt and quench of 2 cells with the learned potential PET-MAD, 64 runs (167 atoms): 2,457 to 5,868 s each on 4 vCPUs (AMD EPYC, Intel Xeon).", "r²SCAN relaxation, 128 runs (167 atoms): 83 to 925 s each on 16 vCPUs (AMD EPYC, Intel Xeon).", "HSE06 single point, 4 runs (167 atoms): 431 to 597 s each on 16 vCPUs (AMD EPYC)."]}